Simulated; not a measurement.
{"formula": "CaLa3Al2", "space_group": "Pmc2_1", "property": "plasma frequency and Fermi velocity", "method": {"name": "r²SCAN", "program": "The DFT code and BoltzTraP2 26.3.1", "known_error": "In our tests on 28 metals, its plasma frequencies missed the measured ones by 13% in the median and were mostly too high, most of all in the magnets Fe and FeSn, at 1.7 and 2.6 times the measured."}, "notes": ["BoltzTraP2 interpolated the bands from 260 irreducible k-points. The sums over the Fermi surface are at 300 K, without spin–orbit coupling. The plasma frequency is Drude's, unscreened. All electrons are taken to have one mean free path λ, which isn't calculated. Correlations that make electrons heavier are left out.", "These are the figures of the magnetic order that is given, and can change much with that order."], "caution": "The crystal's structure or ground state is in some doubt; see the notes after the results.", "values": {"plasma_frequency_eV": 1.82, "rms_fermi_velocity_1e5_m_per_s": 2.01, "resistivity_times_mean_free_path_1e-16_ohm_m2": 31.5, "lowest_plasma_frequency_eV": 1.59, "highest_plasma_frequency_eV": 2.13, "resistivity_times_mean_free_path_along_best_axis_1e-16_ohm_m2": 23.0, "resistivity_times_mean_free_path_along_worst_axis_1e-16_ohm_m2": 43.3, "spin_polarisation_of_current_percent": 8}, "structure": {"cell": {"a": 5.427, "b": 9.698, "c": 6.973}, "sites": [["Ca", "2a", 0, 0.026, 0], ["La", "2a", 0, 0.3294, 0.2839], ["La", "2b", 0.5, 0.1677, 0.7317], ["La", "2b", 0.5, 0.4646, 0.0153], ["Al", "2a", 0, 0.3402, 0.7743], ["Al", "2b", 0.5, 0.1569, 0.2419]], "relaxed_in": "r²SCAN", "starting_structure": "a calculated one from the Alexandria database"}, "ground_state": {"method": "r²SCAN", "program": "dft", "energy_above_hull_meV_per_atom": 30, "magnetic_order": "ferromagnetic", "kind_of_order_is_decided_in_this_method": false}, "notes_on_the_results": {"notes": ["The plasma frequency is 2.13 eV along c, 1.70 along a and 1.59 along b, with a root mean square of 1.82.", "The resistivity times λ is 23.0 × 10⁻¹⁶ Ω m² along c, 35.1 along a and 43.3 along b, with a harmonic mean of 31.5.", "The mean plasma frequency is 1.34 eV for the majority spin and 1.23 eV for the minority spin, which add in squares. In these sums the two spins have 0.57 and 0.39 states per eV and atom, with root-mean-square velocities of 1.92 and 2.13 × 10⁵ m/s. With one relaxation time, the current's spin polarisation is 8%, in favour of the majority spin.", "The remaining notes are on the crystal's structure and ground state.", "The magnetic order is undecided, since the lowest states are too close to rank with confidence. DFT often gives a metal weak moments that the real one lacks, so this one's may not be real."]}, "run_times": {"this_property": ["r²SCAN single point with band energies, 5 runs (12 atoms, 315 k-points, spin-polarised): from 75 s (bands at 48 k-points) to 2.2 min (bands at 320 k-points) on 16 vCPUs (AMD EPYC), summing to 8.8 min.", "BoltzTraP2, band interpolation and Boltzmann transport, 3 runs (12 atoms): from 4 s (16 bands, 48 irreducible k-points) to 4 s (17 bands, 260 irreducible k-points) on 4 vCPUs (AMD EPYC), summing to 12 s.", "Together these used 2.4 vCPU-hours."]}}